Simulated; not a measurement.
{"formula": "Eu2DyNbO6", "space_group": "I4/m", "property": "refractive index and optical absorption", "method": {"name": "r²SCAN by independent particles, moved to HSE06's gap, without excitons, local fields, phonons or spin–orbit coupling", "program": "our DFT code", "known_error": "We have no test on magnets or with 4f electrons held in the core, and in our tests on 54 other crystals with direct gaps over 1.2 eV, it missed the refractive index measured below the gap by 3% on average."}, "notes": ["Spin–orbit coupling, which is left out, may lower the onsets.", "The onsets share the error of HSE06's gap. In our tests on three rock-salt chalcogenides of divalent europium, HSE06's gap was 1 to 1.5 eV narrower than the measured one, and we have no test on its other compounds.", "The remaining notes are on the crystal's structure and ground state.", "Dy is calculated as trivalent, with its 4f electrons held in the core, so their moment and levels are left out. Its PAW file is pslibrary's, regenerated with an added f projector that was set by agreement with VASP.", "r²SCAN can make the volume of a compound of divalent Eu 5% too small.", "r²SCAN puts europium's filled 4f states too high, so the real gap may be much wider than r²SCAN's.", "r²SCAN can choose the wrong magnetic order, or give one to a crystal that really has none."], "caution": "Some of these results are doubtful; see the notes after them.", "structure": {"cell": {"a": 5.762, "c": 8.41}, "sites": [["Eu", "4d", 0, 0.5, 0.25], ["Dy", "2a", 0, 0, 0], ["Nb", "2b", 0, 0, 0.5], ["O", "4e", 0, 0, 0.2624], ["O", "8h", 0.1954, 0.3346, 0]], "relaxed_in": "r²SCAN", "starting_structure": "a calculated one from the Open Quantum Materials Database"}, "values": {"refractive_index_at_long_wavelengths": 2.35, "electronic_permittivity": 5.54, "refractive_index_at_589_nm": 2.88, "refractive_index_at_589_nm_by_polarisation": {"across c": 2.92, "along c": 2.8}, "birefringence_at_long_wavelengths": 0.078, "birefringence_at_589_nm": 0.118, "abbe_number": null, "onset_of_direct_absorption_at_1_per_μm_eV": 1.83, "onset_above_band_gap_eV": 0.0, "onset_of_direct_absorption_at_10_per_μm_eV": 1.96, "direct_absorption_at_589_nm_per_μm": 14, "efficiency_of_an_ideal_solar_cell_0.5_μm_thick_by_direct_absorption_percent": 26.2}, "ground_state": {"method": "r²SCAN", "program": "our DFT code", "energy_above_hull_meV_per_atom": 23, "magnetic_order_without_the_4f_moments_of_Dy": "ferromagnetic"}, "notes_on_the_results": {"notes": ["Every transition is moved up by 1.52 eV, which makes the least direct gap 1.83 eV, as in HSE06. That is also its band gap.", "The transition across r²SCAN's least direct gap, at Γ, is weak: its Kane energy 2|p|²/m is 0.03 eV, as a mean over polarisations (0.00 across c and 0.09 along c). Several states lie at each end, and the Kane energy is summed over those at one end. No transition at that point up to 3.0 eV higher has a mean Kane energy of 1 eV.", "The polarisations' onsets lie close together: their spread, from where one reaches 1 per μm to where all do, is 0.07 eV.", "Up to 9 eV, the mean ε₂, smoothed by 0.1 eV, has peaks of 6.1 at 2.5 eV, 1.6 at 4.8 eV and 6.2 at 7.0 eV.", "Light of 589 nm lies above the direct gap, so the index there is the real part of a complex one, which we haven't tested and which can change fast with the wavelength. The mean index doesn't rise from 656 nm to 486, where it is 3.05 and 2.39, so it has no Abbe number.", "Sunlight (AM1.5G) offers 18.8 mA/cm² above the band gap of 1.83 eV, of which a film 500 nm thick on a mirror, with no reflection at its front, absorbs 18.5. With only the radiative loss of a perfect absorber with that gap, a film's efficiency would be 26.2%. That is as uncertain as the absorption near the edge.", "The shift exceeds the gap that it corrects, so the strength of the absorption near the edge is uncertain. Where that absorption is strong, the index is uncertain too, even at long wavelengths. In a magnet one shift for all transitions is crude, and those within an ion's own shell, which colour many such crystals, are missing. The 4f electrons of Dy are held in the core, so every transition from or to them is missing, and the real crystal can absorb light below these onsets. r²SCAN misplaces the f levels of Eu, so the transitions from or to them are unreliable.", "The remaining notes are on the crystal's structure and ground state.", "Going by its formulas, the lowest mixture of competing phases holds more trivalent Eu than the crystal does. r²SCAN binds that ion too weakly, and so puts the crystal too low against that mixture."]}, "run_times": {"this_property": ["Our DFT code, HSE06 single point (10 atoms, 4×4×4 k-mesh, spin-polarised): 47 s on 16 vCPUs (Intel Xeon).", "Our DFT code, r²SCAN single point with independent-particle optics (10 atoms, 8×8×8 k-mesh, 119 bands, k·p interpolation between the k-points, spin-polarised): 47 s on 16 vCPUs (Intel Xeon).", "Our DFT code, r²SCAN single point with independent-particle optics (10 atoms, 8×8×8 k-mesh, 1 k-point for the optics, 47 empty bands, spin-polarised): 31 s on 16 vCPUs (Intel Xeon).", "Together these used 33 vCPU-minutes."]}}